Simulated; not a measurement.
{"formula": "Pd5Zn", "space_group": "Cmmm", "property": "electric field gradients and quadrupole couplings", "method": {"name": "r²SCAN", "program": "our DFT code", "known_error": "In our tests on 74 crystals, none a known magnet or with a U, 83 quadrupole couplings lay typically 10% from the measured ones, but small ones can be far off, and in four salts with nearly degenerate d orbitals Fe's Mössbauer splittings were mostly 1.6 to 3 times too large."}, "notes": ["The gradients are for atoms at rest. Vzz is the tensor's principal value of largest size. A coupling is the size of eQVzz/h, for the isotope's tabulated quadrupole moment Q (Stone, IAEA, INDC(NDS)-0833, 2021). A site's number counts its element's sites in the structure's order.", "The gradients are those of the magnetic state, whose order, uneven filling of the orbitals or slight distortion can give a site a gradient or an asymmetry that the structure's symmetry forbids. Where it makes a site's atoms differ, the largest is given. An NQR line leaves out the hyperfine field of that order, which would split it."], "caution": "Some of these results are doubtful; see the notes after them.", "structure": {"cell": {"a": 3.833, "b": 11.672, "c": 3.923}, "sites": [["Pd", "2a", 0, 0, 0], ["Pd", "4i", 0, 0.3353, 0], ["Pd", "4j", 0, 0.1634, 0.5], ["Zn", "2c", 0.5, 0, 0.5]], "relaxed_in": "r²SCAN", "starting_structure": "a calculated one from the Open Quantum Materials Database"}, "values": {"sites": {"Pd1": {"Vzz_1e21_V_per_m2": 2.41, "asymmetry": 0.12, "isotope": "105Pd", "quadrupole_coupling_size_MHz": 38.4, "highest_NQR_line_MHz": 11.5}, "Pd2": {"Vzz_1e21_V_per_m2": 0.94, "asymmetry": 0.98, "isotope": "105Pd", "quadrupole_coupling_size_MHz": 15.0, "highest_NQR_line_MHz": 3.97}, "Pd3": {"Vzz_1e21_V_per_m2": 1.28, "asymmetry": 0.49, "isotope": "105Pd", "quadrupole_coupling_size_MHz": 20.4, "highest_NQR_line_MHz": 5.87}, "Zn": {"Vzz_1e21_V_per_m2": 0.53, "asymmetry": 0.28, "Vzz_axis": "along c", "isotope": "67Zn", "quadrupole_coupling_size_MHz": 1.57, "highest_NQR_line_MHz": 0.464}}}, "ground_state": {"method": "r²SCAN", "program": "our DFT code", "energy_above_hull_meV_per_atom": 4, "magnetic_order": "ferromagnetic", "kind_of_order_is_decided_in_this_method": false}, "notes_on_the_results": {"notes": ["At Zn, a coarser mesh of k-points changes the gradient by 7%.", "The gradient at Pd1, Pd2 and Pd3 is what is left of large parts that cancel. In our repeats of gradients over 0.3 × 10²¹ V/m² that passed our other checks, our DFT code's and VASP's sizes differed by over a quarter at 3 of 36 sites of Pd and 12 of 55 of Pt.", "At Pd1, Pd2 and Pd3, a coarser mesh of k-points may change the gradient by up to a quarter, or by 0.04 × 10²¹ V/m² where it is small.", "Where the asymmetry is near 1, Vzz's sign and axis say little.", "The remaining notes are on the crystal's structure and ground state.", "Learned potentials relaxed some other structures of this formula and put them higher, and DFT didn't calculate them, so one may still be lower.", "The magnetic order is undecided, since the lowest states are too close to rank with confidence. DFT often gives a metal weak moments that the real one lacks, so this one's may not be real."]}, "run_times": {"this_property": ["Our DFT code, r²SCAN single point with electric field gradients, 2 runs (6 atoms, spin-polarised): 56 s (2,112 k-points) and 2.0 min (4,500 k-points) on 16 vCPUs (AMD EPYC)."]}}